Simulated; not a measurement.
{"formula": "SrYAuSi3", "space_group": "Fmmm", "property": "Mössbauer parameters", "of": {"nucleus": "197Au"}, "method": {"name": "r²SCAN", "program": "dft", "known_error": "Those of linear gold(I) were 11 to 38% too small, and those of square-planar gold(III) up to 1.9 mm/s off, most of all where the measured one is near zero."}, "notes": ["Spin–orbit coupling is left out, which can move the gradients at and beside Au. In our tests it moved some heavy elements' by next to nothing, and Bi's in Bi₂Se₃ by over half.", "The line was fitted to shifts from −1.47 to +2.45 mm/s, so one outside that range may be further off."], "values": {"sites": {"Au": {"isomer_shift_mm_per_s": null, "quadrupole_splitting_mm_per_s": 1.8, "Vzz_1e21_V_per_m2": 17.0, "asymmetry": 0.04, "Vzz_axis": "along b"}}}, "structure": {"cell": {"a": 8.254, "b": 8.782, "c": 14.291}, "sites": [["Sr", "8h", 0, 0.2493, 0], ["Y", "8f", 0.25, 0.25, 0.25], ["Au", "8i", 0, 0, 0.3311], ["Si", "8i", 0, 0, 0.1651], ["Si", "16n", 0.2464, 0, 0.0843]], "relaxed_in": "r²SCAN", "starting_structure": "a calculated one from the Open Quantum Materials Database"}, "ground_state": {"method": "r²SCAN", "program": "dft", "energy_above_hull_meV_per_atom": 50, "magnetic_order": "none"}, "notes_on_the_results": {"notes": ["The parameters are for atoms at rest. Velocities are for the γ ray of 77.3 keV. The splitting has the sign of eQVzz, for the ground level's tabulated quadrupole moment Q of +547 mb (Stone, IAEA, INDC(NDS)-0833, 2021).", "At Au the isomer shift comes out as +4.14 mm/s.", "By Löwdin's projections in the DFT code, Au's d orbitals hold 9.53 electrons, and dxy + dx²−y² − (dxz + dyz)/2 − dz² is −0.09, with z along the axis of Vzz. These counts move charge from anions to cations, so they compare only between sites with like neighbours, and to about 0.03 electron. A positive imbalance makes Vzz more positive, but uneven p orbitals, which aren't counted, often outweigh it.", "The isomer shift is against a source in Pt, from the density at the nucleus by a straight line that is fitted to the measured shifts of 12 sites. It misses those by nearly a fifth of their range, so the shift isn't given as a value."]}, "run_times": {"this_property": ["r²SCAN single point with electric field gradients (12 atoms, 768 k-points): 39 s on 4 vCPUs (Intel Xeon).", "r²SCAN single point with electric field gradients on a coarser k-mesh as a check (12 atoms, 360 k-points): 23 s on 4 vCPUs (Intel Xeon).", "r²SCAN single point (12 atoms, 360 k-points): 6 s on 16 vCPUs (AMD EPYC).", "Together these used 5.7 vCPU-minutes."]}}